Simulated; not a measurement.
{"material": "VN on AlGaAs₂(001)", "family": "semiconductors under one contact", "design": {"semiconductor": "AlGaAs2", "face": "(001)", "contact": "VN"}, "name": "VN on AlGaAs₂(001)", "semiconductor": "AlGaAs2", "semiconductor_face": "(001)", "contact": "VN", "contact_structure": "rock salt", "contact_space_group": "Fm-3m", "spin": "none, so any magnetic order is left out", "terminating_element": null, "segregated_element": null, "method": "Periodic cells of alternating semiconductor and contact, each with two interfaces and its own orientation of the contact, which takes the strain. The learned potential PET-MAD chose each cell's endings and arrangement. Our DFT code then relaxed all but the semiconductor's middle in r²SCAN (PAW, 480 eV). A barrier joins r²SCAN's Fermi level to the bulk's HSE06 band edges through the electrostatic potential in that middle, with spin–orbit coupling in the valence edge. It and the interface energy are means of the cell's two interfaces. The interface energy is against the bulk semiconductor and a bulk supercell of the strained contact that is free to distort, at the chemical potentials given, which are in the middle of any range that is left free, and against the pure element for any added atoms. That supercell has the area in which the cell was searched, and is at least 8 Å thick. The interface energy with no reservoir has each cell at the potentials that favour it least, of those that the two crystals allow with the difference between the two mixed elements held as given. A relaxation has settled once its forces are under 0.12 eV/Å and the next step promises under 0.03 eV, or once they are under 0.35 eV/Å and two steps have gained under 0.03 eV.", "check_against_measurements": {"summary": "The calculated electron barriers were compared with 84 published values, for cleanly laid metals and a few silicides on 16 semiconductors, and their difference between two semiconductors under one contact was 0.42 eV off (root mean square), or 0.38 eV without two partly finished cases. Diamond, SiC, GaN and ZnO were then set aside, as their barriers had been 0.6 to 1.2 eV off in separate checks of changing the contact, and on the other eleven it was 0.30 eV off, against 0.58 eV for predicting none, with barriers that were 0.16 eV too low on average, and nearly 0.4 eV on ZnS, ZnTe and CdTe. The difference between two contacts on one III–V crystal was worse than predicting none, and so was that between two nitrides or other such compounds on Si or Ge. On Ge, counting a later comparison, six of the seven contacts that were calculated under 0.35 eV measure 0.49 to 0.60. The ordered alloys, InAs, GaSb, AlSb, AlP, BP, BAs, BeTe, CdSe, the polar faces of CdS, compound contacts on any of these but Si and Ge, hole barriers, interface energies and the effect of changing the face are unchecked.", "properties": {"electron barrier": {"bar": "missed, with an error in a change of 0.42 eV, against a bar of 0.40 and 1.50 for predicting no change, once two partly finished cases are counted", "least_change_taken_as_resolved": "0.45 eV"}}, "failed": {"a barrier's change between two contacts on one III–V crystal": "an error in a change of 0.22 eV, against a bar of 0.40 and 0.17 for predicting no change", "a barrier's change between two nitrides or other such compounds on Si or Ge": "an error in a change of 0.36 eV, against a bar of 0.40 and 0.26 for predicting no change"}}, "notes": ["arsenic's chemical potential is against its layers as r²SCAN relaxed them, which lie much further apart than in grey arsenic", "every interface is clean and at 0 K; the search lets the outer 3 to 4 Å of each crystal mix, which for a reactive metal can take up most or all of the contact, as that may be only 11 Å thick", "the search is short and can miss the lowest arrangement, and the barriers have no image lowering or band bending", "the k-mesh is shifted to leave out the zone's centre, so states at a band's very edge aren't sampled; a negative barrier means that the Fermi level lies in the band, and its size is rough", "VASP supplied the band edges' small steps from the k-mesh to the true extrema, and the spin–orbit shift", "the two mixed elements' chemical potentials differ as the energies of formation of AlAs and GaAs do, or as nearly as the contact allows", "AlGaAs₂ is an ordered crystal, which stands for the alloy with equal parts", "a parent compound's calculated gap is 0.2 to 0.4 eV too narrow, so this crystal's is probably narrower than the real alloy's"], "caution": "Some of these results are doubtful; see the notes after them.", "electron_barrier_eV": 1.23, "hole_barrier_eV": 0.51, "hse06_band_gap_eV": 1.74, "interface_energy_J_per_m2": 1.2, "interface_energy_with_no_reservoir_J_per_m2": 1.31, "values_are": "means over the cells", "cells_without_a_result": 0, "barrier_standard_error_eV": 0.1, "barrier_standard_error_is": "from the 0.14 eV by which such a contact's cells usually scatter", "chemical_potentials_against_the_elements_eV": {"Al": -0.79, "Ga": -0.45, "As": -0.45, "V": -1.15, "N": -1.15}, "cells": [{"contact_face": "(100)", "contact_strains_percent": [-2.1, -2.1], "area_angstrom2": 64.5, "formula": "Al14As28Ga14N56V56", "electron_barrier_eV": 1.29, "hole_barrier_eV": 0.45, "interface_energy_J_per_m2": 1.18, "k_mesh": [4, 4, 1], "largest_force_eV_per_angstrom": 0.231, "relaxation_settled": false, "thickest_mixed_layer_angstrom": 0.0, "contact_atoms": 112, "contact_atoms_over_3.6_angstrom_from_the_semiconductors": 84, "structure_from_the_learned_potential": {"lattice_angstrom": [[8.029, 0.0, 0.0], [0.0, 8.029, 0.0], [-2.021, -2.05, 34.969]], "species": ["N", "N", "N", "N", "N", "N", "N", "N", "V", "V", "V", "V", "V", "V", "V", "V", "V", "V", "V", "V", "V", "V", "V", "V", "N", "N", "N", "N", "N", "N", "N", "N", "Al", "Al", "As", "As", "As", "As", "Ga", "Ga", "Ga", "Ga", "As", "As", "As", "As", "Al", "Al", "Al", "Al", "As", "As", "As", "As", "Ga", "Ga", "Ga", "Ga", "As", "As", "As", "As", "Al", "Al", "Al", "Al", "As", "As", "As", "As", "Ga", "Ga", "Ga", "Ga", "As", "As", "As", "As", "Al", "Al", "Al", "Al", "As", "As", "As", "As", "Ga", "Ga", "N", "N", "N", "N", "N", "N", "N", "N", "V", "V", "V", "V", "V", "V", "V", "V", "V", "V", "V", "V", "V", "V", "V", "V", "N", "N", "N", "N", "N", "N", "N", "N", "N", "N", "N", "N", "N", "N", "N", "N", "V", "V", "V", "V", "V", "V", "V", "V", "N", "N", "N", "N", "N", "N", "N", "N", "V", "V", "V", "V", "V", "V", "V", "V", "N", "N", "N", "N", "N", "N", "N", "N", "V", "V", "V", "V", "V", "V", "V", "V"], "cartesian_positions_angstrom": [[2.022, 4.013, -13.426], [6.058, 3.987, -13.332], [5.964, 8.017, -13.373], [7.97, 6.094, -13.356], [8.049, 2.08, -13.334], [1.948, 8.029, -13.348], [4.016, 2.094, -13.356], [3.918, 6.134, -13.299], [5.912, 5.98, -13.361], [6.046, 1.951, -13.195], [4.039, 4.148, -13.347], [0.066, 4.134, -13.171], [-0.054, 0.113, -13.163], [3.939, 0.138, -13.156], [1.904, 5.981, -13.133], [2.033, 1.987, -13.147], [5.982, 4.093, -11.439], [5.982, 0.073, -11.414], [1.97, 0.066, -11.388], [1.929, 4.083, -11.404], [7.897, 1.966, -11.217], [4.108, 6.028, -11.251], [7.967, 6.017, -11.227], [4.073, 1.958, -11.235], [4.013, 4.046, -11.304], [7.969, 4.025, -11.178], [5.99, 2.057, -11.176], [6.01, 6.068, -11.289], [7.982, 0.011, -11.151], [3.991, 0.012, -11.137], [1.984, 2.053, -11.145], [1.992, 6.066, -11.12], [2.002, 2.636, -9.244], [2.011, 5.468, -9.22], [4.209, 2.013, -8.542], [7.83, 1.993, -8.532], [7.812, 6.041, -8.533], [4.24, 6.036, -8.548], [4.087, 4.022, -7.11], [7.962, 4.016, -7.116], [4.031, 0.011, -7.12], [-0.011, 0.004, -7.105], [6.02, 0.002, -5.649], [6.025, 4.014, -5.613], [2.014, -0.001, -5.682], [2.01, 4.017, -5.708], [6.022, 6.022, -4.256], [6.022, 2.007, -4.256], [2.007, 6.022, -4.256], [2.007, 2.007, -4.256], [0.0, 6.022, -2.844], [0.0, 2.007, -2.844], [4.015, 6.022, -2.844], [4.015, 2.007, -2.844], [0.0, 0.0, -1.422], [0.0, 4.015, -1.422], [4.015, 0.0, -1.422], [4.015, 4.015, -1.422], [6.022, 0.0, 0.0], [6.022, 4.015, 0.0], [2.007, 0.0, 0.0], [2.007, 4.015, 0.0], [6.022, 6.022, 1.411], [6.022, 2.007, 1.411], [2.007, 6.022, 1.411], [2.007, 2.007, 1.411], [0.0, 6.022, 2.822], [0.0, 2.007, 2.822], [4.015, 6.022, 2.822], [4.015, 2.007, 2.822], [0.0, 0.0, 4.245], [0.0, 4.015, 4.245], [4.015, 0.0, 4.245], [4.015, 4.015, 4.245], [6.023, -0.006, 5.6], [6.022, 4.009, 5.722], [2.008, -0.002, 5.658], [2.006, 4.009, 5.681], [2.005, 6.026, 7.096], [2.009, 1.995, 7.103], [6.025, 1.911, 7.095], [6.02, 6.107, 7.094], [0.007, 6.248, 8.528], [0.007, 1.785, 8.545], [4.004, 6.246, 8.524], [4.013, 1.787, 8.537], [7.34, 4.017, 9.077], [4.7, 4.018, 9.087], [2.006, 2.037, 11.136], [2.004, 6.074, 11.119], [4.019, 4.022, 11.159], [0.005, 4.028, 11.178], [6.021, 6.081, 11.265], [0.002, 8.034, 11.244], [4.02, -0.003, 11.202], [6.022, 2.018, 11.26], [8.074, 6.038, 11.24], [8.058, 1.899, 11.242], [3.945, 6.065, 11.238], [3.966, 1.908, 11.235], [6.034, 4.11, 11.394], [2.01, 4.092, 11.394], [2.018, 0.053, 11.424], [6.021, 0.057, 11.466], [2.026, 1.97, 13.163], [2.032, 5.978, 13.165], [6.058, 5.956, 13.265], [6.048, 1.972, 13.252], [4.035, 4.128, 13.163], [8.027, 4.166, 13.224], [8.036, 0.153, 13.287], [4.024, 8.131, 13.217], [0.017, 2.133, 13.277], [4.024, 2.076, 13.341], [4.029, 6.078, 13.359], [0.026, 6.136, 13.3], [2.024, 4.006, 13.346], [6.024, 8.014, 13.411], [2.024, -0.012, 13.377], [6.027, 3.995, 13.421], [5.962, 2.029, 15.445], [4.024, 0.046, 15.4], [5.98, 6.046, 15.45], [4.032, 4.067, 15.324], [1.952, 1.982, 15.315], [0.016, -0.0, 15.422], [1.968, 6.003, 15.374], [0.023, 4.017, 15.4], [2.065, 3.958, 15.522], [-0.112, 1.974, 15.26], [2.067, -0.05, 15.547], [-0.097, 5.988, 15.273], [6.086, 4.066, 15.514], [3.923, 2.09, 15.494], [6.085, 0.057, 15.532], [3.921, 6.099, 15.51], [4.019, 1.938, 17.543], [1.898, 0.075, 17.496], [4.054, 5.935, 17.477], [1.934, 4.071, 17.541], [0.013, 2.065, 17.388], [5.918, -0.09, 17.501], [0.027, 6.076, 17.414], [5.931, 3.925, 17.495], [-0.103, 4.085, 17.554], [6.076, 1.904, 17.568], [-0.128, 0.089, 17.562], [6.1, 5.904, 17.588], [3.894, 3.904, 17.338], [2.06, 2.103, 17.333], [3.883, -0.092, 17.488], [2.056, 6.103, 17.484], [1.939, 1.988, 19.485], [0.0, -0.052, 19.612], [1.931, 5.999, 19.586], [-0.012, 3.97, 19.614], [5.954, 2.033, 19.608], [4.012, 0.007, 19.59], [5.945, 6.049, 19.626], [4.0, 4.025, 19.504], [6.06, 4.078, 19.475], [3.89, 2.058, 19.681], [6.072, 0.064, 19.483], [3.89, 6.066, 19.428], [2.041, 3.954, 19.713], [-0.107, 1.934, 19.42], [2.049, -0.056, 19.468], [-0.116, 5.944, 19.431]]}, "structure_relaxed_in_r2scan": {"lattice_angstrom": [[8.029, 0.0, 0.0], [0.0, 8.029, 0.0], [-2.018, -2.014, 35.017]], "species": ["N", "N", "N", "N", "N", "N", "N", "N", "V", "V", "V", "V", "V", "V", "V", "V", "V", "V", "V", "V", "V", "V", "V", "V", "N", "N", "N", "N", "N", "N", "N", "N", "Al", "Al", "As", "As", "As", "As", "Ga", "Ga", "Ga", "Ga", "As", "As", "As", "As", "Al", "Al", "Al", "Al", "As", "As", "As", "As", "Ga", "Ga", "Ga", "Ga", "As", "As", "As", "As", "Al", "Al", "Al", "Al", "As", "As", "As", "As", "Ga", "Ga", "Ga", "Ga", "As", "As", "As", "As", "Al", "Al", "Al", "Al", "As", "As", "As", "As", "Ga", "Ga", "N", "N", "N", "N", "N", "N", "N", "N", "V", "V", "V", "V", "V", "V", "V", "V", "V", "V", "V", "V", "V", "V", "V", "V", "N", "N", "N", "N", "N", "N", "N", "N", "N", "N", "N", "N", "N", "N", "N", "N", "V", "V", "V", "V", "V", "V", "V", "V", "N", "N", "N", "N", "N", "N", "N", "N", "V", "V", "V", "V", "V", "V", "V", "V", "N", "N", "N", "N", "N", "N", "N", "N", "V", "V", "V", "V", "V", "V", "V", "V"], "cartesian_positions_angstrom": [[2.029, 3.976, -13.436], [6.04, 3.969, -13.311], [6.03, 7.985, -13.387], [7.989, 6.026, -13.378], [8.008, 2.03, -13.328], [2.02, 7.98, -13.325], [4.012, 2.009, -13.317], [3.948, 6.032, -13.282], [5.937, 6.003, -13.455], [6.036, 1.899, -13.177], [3.987, 4.029, -13.411], [0.107, 4.045, -13.198], [0.019, 0.029, -13.151], [4.037, 0.012, -13.171], [1.938, 5.946, -13.112], [1.951, 1.969, -13.156], [6.0, 4.017, -11.447], [6.008, 0.073, -11.423], [1.945, -0.024, -11.39], [1.969, 4.097, -11.401], [7.874, 1.986, -11.234], [4.014, 6.133, -11.253], [8.042, 6.07, -11.286], [4.136, 1.939, -11.257], [4.016, 4.031, -11.324], [8.002, 4.024, -11.193], [6.005, 2.041, -11.113], [5.995, 6.027, -11.372], [7.99, 0.021, -11.094], [3.998, 0.023, -11.093], [2.0, 2.033, -11.12], [2.005, 6.037, -11.016], [1.996, 2.556, -9.231], [1.997, 5.448, -9.101], [4.217, 1.992, -8.533], [7.808, 1.986, -8.522], [7.768, 6.033, -8.542], [4.255, 6.033, -8.539], [4.1, 4.011, -7.119], [7.947, 4.016, -7.124], [4.02, -0.007, -7.119], [-0.005, -0.015, -7.119], [6.022, 0.002, -5.665], [6.024, 4.016, -5.621], [2.006, 0.0, -5.688], [2.008, 4.017, -5.72], [6.022, 6.022, -4.256], [6.022, 2.007, -4.256], [2.007, 6.022, -4.256], [2.007, 2.007, -4.256], [0.0, 6.022, -2.844], [0.0, 2.007, -2.844], [4.015, 6.022, -2.844], [4.015, 2.007, -2.844], [0.0, 0.0, -1.422], [0.0, 4.015, -1.422], [4.015, 0.0, -1.422], [4.015, 4.015, -1.422], [6.022, 0.0, 0.0], [6.022, 4.015, 0.0], [2.007, 0.0, 0.0], [2.007, 4.015, 0.0], [6.022, 6.022, 1.411], [6.022, 2.007, 1.411], [2.007, 6.022, 1.411], [2.007, 2.007, 1.411], [0.0, 6.022, 2.822], [0.0, 2.007, 2.822], [4.015, 6.022, 2.822], [4.015, 2.007, 2.822], [0.0, 0.0, 4.245], [0.0, 4.015, 4.245], [4.015, 0.0, 4.245], [4.015, 4.015, 4.245], [6.023, -0.002, 5.601], [6.022, 4.012, 5.723], [2.008, -0.002, 5.654], [2.005, 4.019, 5.684], [2.0, 6.032, 7.108], [2.003, 2.001, 7.098], [6.016, 1.906, 7.102], [6.011, 6.118, 7.104], [0.004, 6.287, 8.536], [0.011, 1.755, 8.527], [3.999, 6.252, 8.525], [4.001, 1.779, 8.516], [7.355, 4.02, 8.932], [4.625, 4.016, 9.114], [2.018, 2.005, 11.075], [2.014, 6.038, 11.083], [4.035, 4.018, 11.147], [0.033, 4.003, 11.06], [6.032, 6.021, 11.336], [-0.005, 8.042, 11.386], [4.048, -0.011, 11.106], [6.025, 2.001, 11.246], [8.112, 5.967, 11.267], [8.112, 2.05, 11.262], [3.962, 6.143, 11.261], [3.954, 1.864, 11.236], [6.125, 3.986, 11.398], [1.999, 4.023, 11.385], [2.068, 0.008, 11.414], [6.031, 0.016, 11.447], [2.039, 2.002, 13.151], [2.056, 6.0, 13.151], [6.078, 5.964, 13.461], [6.054, 2.043, 13.283], [3.913, 4.039, 13.147], [7.933, 4.012, 13.171], [7.959, 0.035, 13.476], [3.91, 8.025, 13.158], [0.019, 2.027, 13.303], [4.024, 2.004, 13.319], [4.039, 6.026, 13.356], [0.034, 6.038, 13.28], [1.924, 4.007, 13.326], [5.951, 8.011, 13.316], [1.951, -0.016, 13.377], [5.938, 4.0, 13.379], [5.983, 1.997, 15.451], [4.043, -0.001, 15.34], [5.961, 6.037, 15.543], [4.009, 3.996, 15.28], [1.969, 2.009, 15.299], [0.043, -0.043, 15.54], [1.948, 6.025, 15.354], [-0.01, 4.011, 15.39], [2.044, 4.037, 15.547], [-0.073, 1.902, 15.305], [2.085, -0.01, 15.575], [-0.105, 6.063, 15.247], [6.048, 4.066, 15.396], [3.937, 2.008, 15.553], [6.098, -0.016, 15.284], [3.931, 5.996, 15.545], [4.05, 1.994, 17.6], [1.942, -0.029, 17.585], [4.039, 5.998, 17.523], [1.937, 3.972, 17.584], [0.035, 2.017, 17.403], [5.956, -0.06, 17.434], [0.021, 6.034, 17.453], [5.947, 3.963, 17.438], [-0.086, 4.043, 17.598], [6.08, 1.914, 17.637], [-0.103, 0.037, 17.688], [6.096, 5.945, 17.689], [3.898, 3.963, 17.297], [2.087, 1.981, 17.317], [3.928, 0.027, 17.399], [2.018, 5.954, 17.435], [1.945, 2.002, 19.502], [-0.004, -0.046, 19.715], [1.986, 5.998, 19.607], [0.015, 3.974, 19.662], [5.959, 2.029, 19.661], [3.995, -0.013, 19.601], [5.983, 6.062, 19.724], [4.033, 4.001, 19.476], [6.061, 4.095, 19.444], [3.928, 2.064, 19.736], [6.076, 0.051, 19.458], [3.996, 5.972, 19.502], [2.066, 3.922, 19.753], [-0.098, 1.947, 19.423], [1.986, 0.068, 19.659], [-0.093, 5.949, 19.489]]}}, {"contact_face": "(100)", "contact_strains_percent": [-2.1, -2.1], "area_angstrom2": 80.6, "formula": "Al20As45Ga20N70V70", "electron_barrier_eV": 1.18, "hole_barrier_eV": 0.56, "interface_energy_J_per_m2": 1.23, "k_mesh": [4, 4, 1], "largest_force_eV_per_angstrom": 0.103, "relaxation_settled": true, "thickest_mixed_layer_angstrom": 0.0, "contact_atoms": 140, "contact_atoms_over_3.6_angstrom_from_the_semiconductors": 104, "structure_from_the_learned_potential": {"lattice_angstrom": [[4.015, 8.029, 0.0], [-8.029, 4.015, 0.0], [-1.609, 2.78, 40.281]], "species": ["N", "N", "N", "N", "N", "N", "N", "N", "N", "N", "V", "V", "V", "V", "V", "V", "V", "V", "V", "V", "V", "V", "V", "V", "N", "N", "V", "V", "N", "N", "V", "N", "V", "N", "V", "V", "N", "N", "N", "N", "As", "As", "As", "As", "As", "Al", "Al", "Al", "Al", "Al", "As", "As", "As", "As", "As", "Ga", "Ga", "Ga", "Ga", "Ga", "As", "As", "As", "As", "As", "Al", "Al", "Al", "Al", "Al", "As", "As", "As", "As", "As", "Ga", "Ga", "Ga", "Ga", "Ga", "As", "As", "As", "As", "As", "Al", "Al", "Al", "Al", "Al", "As", "As", "As", "As", "As", "Ga", "Ga", "Ga", "Ga", "Ga", "As", "As", "As", "As", "As", "Al", "Al", "Al", "Al", "Al", "As", "As", "As", "As", "As", "Ga", "Ga", "Ga", "Ga", "Ga", "As", "As", "As", "As", "As", "N", "N", "N", "N", "V", "V", "N", "N", "V", "V", "N", "N", "V", "V", "N", "N", "V", "V", "V", "V", "V", "V", "V", "V", "V", "V", "V", "V", "V", "V", "N", "N", "N", "N", "N", "N", "N", "N", "N", "N", "N", "N", "N", "N", "N", "N", "N", "N", "N", "N", "V", "V", "V", "V", "V", "V", "V", "V", "V", "V", "N", "N", "N", "N", "N", "N", "N", "N", "N", "N", "V", "V", "V", "V", "V", "V", "V", "V", "V", "V", "N", "N", "N", "N", "N", "N", "N", "N", "N", "N", "V", "V", "V", "V", "V", "V", "V", "V", "V", "V"], "cartesian_positions_angstrom": [[0.194, 5.42, -16.055], [-0.182, 2.619, -16.061], [-5.427, 6.133, -16.006], [-2.597, 5.918, -16.0], [-3.02, 2.912, -15.956], [-4.997, 9.142, -15.964], [3.419, 7.791, -15.991], [0.607, 8.271, -15.983], [-2.243, 8.649, -15.971], [-5.778, 3.402, -15.972], [-1.513, 4.226, -16.031], [1.524, 3.815, -16.04], [-4.085, 4.567, -16.027], [-3.937, 7.487, -16.019], [1.768, 6.69, -15.836], [-1.752, 1.349, -15.835], [-7.079, 4.939, -15.814], [-0.95, 7.111, -15.804], [-3.337, 10.287, -15.682], [-0.669, 9.793, -15.678], [0.162, 5.487, -14.122], [-0.16, 2.545, -14.125], [-5.495, 6.259, -14.108], [-2.525, 5.784, -14.099], [-4.212, 4.675, -14.003], [-3.811, 7.365, -13.995], [-5.009, 8.879, -13.93], [-3.017, 3.161, -13.925], [-1.346, 4.216, -13.975], [1.353, 3.81, -13.983], [3.327, 7.863, -13.869], [1.804, 6.537, -13.862], [0.675, 8.197, -13.866], [-1.8, 1.49, -13.86], [-5.825, 3.406, -13.83], [-2.202, 8.637, -13.823], [-7.046, 5.024, -13.769], [-0.982, 7.018, -13.754], [-3.442, 10.223, -13.695], [-0.57, 9.852, -13.687], [2.016, 8.031, -11.479], [-5.105, 8.146, -11.319], [-2.927, 3.912, -11.318], [-5.441, 3.922, -11.242], [-2.59, 8.135, -11.239], [-2.204, 5.995, -9.988], [-5.824, 6.06, -9.99], [2.112, 6.106, -9.995], [-2.115, 1.929, -9.998], [-2.009, 10.044, -9.757], [-0.035, 5.973, -8.71], [0.033, 2.063, -8.713], [-4.035, 10.144, -8.417], [0.018, 9.937, -8.419], [-4.015, 6.026, -8.366], [0.002, 4.017, -7.206], [0.006, 0.126, -7.108], [-0.004, 7.911, -7.108], [-4.026, 8.088, -7.03], [-4.002, 3.963, -7.031], [-6.033, 4.026, -5.653], [1.962, 4.023, -5.677], [2.009, 8.03, -5.674], [-1.959, 4.007, -5.677], [-1.994, 8.018, -5.653], [-2.007, 10.037, -4.256], [-6.022, 6.022, -4.256], [2.007, 6.022, -4.256], [-2.007, 2.007, -4.256], [-2.007, 6.022, -4.256], [0.0, 10.037, -2.844], [-4.015, 6.022, -2.844], [-4.015, 10.037, -2.844], [0.0, 2.007, -2.844], [0.0, 6.022, -2.844], [-4.015, 4.015, -1.422], [-4.015, 8.029, -1.422], [0.0, 0.0, -1.422], [0.0, 4.015, -1.422], [0.0, 8.029, -1.422], [-6.022, 4.015, 0.0], [2.007, 4.015, 0.0], [2.007, 8.029, 0.0], [-2.007, 4.015, 0.0], [-2.007, 8.029, 0.0], [-2.007, 10.037, 1.411], [-6.022, 6.022, 1.411], [2.007, 6.022, 1.411], [-2.007, 2.007, 1.411], [-2.007, 6.022, 1.411], [0.0, 10.037, 2.822], [-4.015, 6.022, 2.822], [-4.015, 10.037, 2.822], [0.0, 2.007, 2.822], [0.0, 6.022, 2.822], [-4.015, 4.015, 4.245], [-4.015, 8.029, 4.245], [0.0, 0.0, 4.245], [0.0, 4.015, 4.245], [0.0, 8.029, 4.245], [-6.013, 4.057, 5.682], [2.0, 3.966, 5.683], [2.02, 8.033, 5.658], [-2.007, 4.011, 5.68], [-2.02, 8.017, 5.658], [1.952, 6.005, 7.022], [-1.951, 10.047, 7.018], [-2.146, 6.026, 7.092], [-1.872, 1.995, 7.091], [-6.023, 6.018, 7.198], [-4.012, 10.028, 8.344], [-3.906, 2.031, 8.381], [-0.112, 5.99, 8.379], [-4.07, 6.046, 8.705], [0.052, 1.968, 8.703], [0.0, 8.025, 9.71], [-3.911, 3.894, 9.998], [-3.984, 11.838, 9.981], [-4.044, 8.216, 9.982], [-0.112, 4.117, 9.987], [1.883, 7.437, 11.221], [-1.879, 8.601, 11.228], [1.873, 4.936, 11.285], [-5.891, 3.068, 11.308], [-2.007, 4.0, 11.512], [-0.177, 6.564, 13.681], [0.194, 9.441, 13.726], [-3.006, 6.986, 13.747], [-0.998, 1.0, 13.783], [-1.376, 8.176, 13.834], [1.383, 7.801, 13.834], [-0.518, 3.797, 13.881], [-3.481, 4.187, 13.892], [-1.831, 5.369, 13.884], [-2.156, 2.642, 13.907], [-5.812, 7.34, 13.862], [-6.22, 4.654, 13.898], [1.172, 4.987, 13.889], [-5.171, 3.009, 13.928], [2.698, 6.214, 13.905], [-2.669, 9.796, 13.94], [-3.778, 11.491, 14.081], [-4.236, 8.533, 14.064], [-4.553, 5.84, 14.082], [0.555, 2.149, 14.092], [0.256, 9.334, 15.714], [-0.257, 6.651, 15.706], [-2.939, 6.936, 15.805], [-1.072, 1.031, 15.829], [-0.572, 3.727, 15.843], [-3.476, 4.211, 15.849], [2.601, 6.113, 15.855], [-2.612, 9.893, 15.885], [-5.864, 7.491, 15.87], [-6.184, 4.484, 15.901], [1.41, 7.765, 15.949], [-1.407, 8.236, 15.948], [-1.79, 5.343, 15.966], [-2.238, 2.608, 15.996], [-4.971, 2.922, 16.027], [0.953, 5.028, 15.987], [-4.637, 5.819, 16.03], [-3.856, 11.437, 16.056], [0.621, 2.138, 16.043], [-4.175, 8.576, 16.031], [-0.235, 6.619, 17.924], [-0.588, 3.764, 18.073], [-1.042, 0.998, 18.031], [2.652, 6.158, 17.99], [-2.967, 6.979, 17.956], [-3.443, 4.231, 18.055], [0.247, 9.365, 18.012], [-5.882, 7.432, 17.989], [-6.192, 4.559, 18.068], [-2.621, 9.816, 18.098], [-4.641, 5.902, 18.172], [-4.966, 2.879, 18.172], [-1.382, 8.265, 18.12], [-1.782, 5.325, 18.134], [0.615, 2.08, 18.186], [-3.854, 11.497, 18.185], [-4.207, 8.516, 18.162], [-2.259, 2.663, 18.16], [1.421, 7.706, 18.141], [0.973, 5.08, 18.14], [-1.784, 5.483, 20.113], [-2.226, 2.491, 20.135], [1.433, 7.844, 20.18], [0.971, 4.949, 20.186], [-4.645, 5.747, 20.201], [-4.992, 3.075, 20.145], [-1.433, 8.125, 20.107], [0.61, 2.277, 20.149], [-3.824, 11.322, 20.151], [-4.18, 8.65, 20.2], [-6.342, 4.615, 20.175], [-2.486, 9.802, 20.236], [-3.133, 6.99, 19.979], [-3.295, 4.197, 20.149], [-0.889, 0.952, 20.132], [2.519, 6.166, 20.013], [-5.726, 7.429, 20.016], [0.088, 9.399, 20.107], [-0.089, 6.612, 19.961], [-0.724, 3.81, 20.201], [-3.43, 4.187, 22.241], [0.219, 9.405, 22.222], [-0.221, 6.621, 22.138], [-0.571, 3.752, 22.277], [-6.197, 4.573, 22.267], [-2.642, 9.834, 22.298], [-2.988, 6.975, 22.15], [-1.022, 0.984, 22.235], [2.629, 6.184, 22.162], [-5.844, 7.413, 22.157], [-3.807, 11.506, 22.119], [-4.206, 8.515, 22.337], [-4.625, 5.871, 22.364], [-5.035, 2.911, 22.114], [1.408, 7.727, 22.36], [0.982, 5.076, 22.33], [0.609, 2.076, 22.116], [-1.42, 8.302, 22.083], [-1.79, 5.291, 22.078], [-2.198, 2.653, 22.104]]}, "structure_relaxed_in_r2scan": {"lattice_angstrom": [[4.015, 8.029, 0.0], [-8.029, 4.015, 0.0], [-1.601, 2.808, 40.162]], "species": ["N", "N", "N", "N", "N", "N", "N", "N", "N", "N", "V", "V", "V", "V", "V", "V", "V", "V", "V", "V", "V", "V", "V", "V", "N", "N", "V", "V", "N", "N", "V", "N", "V", "N", "V", "V", "N", "N", "N", "N", "As", "As", "As", "As", "As", "Al", "Al", "Al", "Al", "Al", "As", "As", "As", "As", "As", "Ga", "Ga", "Ga", "Ga", "Ga", "As", "As", "As", "As", "As", "Al", "Al", "Al", "Al", "Al", "As", "As", "As", "As", "As", "Ga", "Ga", "Ga", "Ga", "Ga", "As", "As", "As", "As", "As", "Al", "Al", "Al", "Al", "Al", "As", "As", "As", "As", "As", "Ga", "Ga", "Ga", "Ga", "Ga", "As", "As", "As", "As", "As", "Al", "Al", "Al", "Al", "Al", "As", "As", "As", "As", "As", "Ga", "Ga", "Ga", "Ga", "Ga", "As", "As", "As", "As", "As", "N", "N", "N", "N", "V", "V", "N", "N", "V", "V", "N", "N", "V", "V", "N", "N", "V", "V", "V", "V", "V", "V", "V", "V", "V", "V", "V", "V", "V", "V", "N", "N", "N", "N", "N", "N", "N", "N", "N", "N", "N", "N", "N", "N", "N", "N", "N", "N", "N", "N", "V", "V", "V", "V", "V", "V", "V", "V", "V", "V", "N", "N", "N", "N", "N", "N", "N", "N", "N", "N", "V", "V", "V", "V", "V", "V", "V", "V", "V", "V", "N", "N", "N", "N", "N", "N", "N", "N", "N", "N", "V", "V", "V", "V", "V", "V", "V", "V", "V", "V"], "cartesian_positions_angstrom": [[0.171, 5.389, -15.953], [-0.146, 2.627, -15.961], [-5.425, 6.115, -15.9], [-2.594, 5.907, -15.9], [-3.016, 2.88, -15.894], [-4.965, 9.156, -15.9], [3.4, 7.763, -15.919], [0.638, 8.262, -15.909], [-2.25, 8.644, -15.861], [-5.755, 3.391, -15.888], [-1.498, 4.2, -15.961], [1.533, 3.821, -15.962], [-4.079, 4.538, -15.997], [-3.939, 7.48, -15.954], [1.728, 6.637, -15.827], [-1.69, 1.368, -15.793], [-7.067, 4.904, -15.708], [-0.962, 7.125, -15.684], [-3.357, 10.334, -15.594], [-0.615, 9.736, -15.6], [0.166, 5.468, -14.031], [-0.15, 2.546, -14.033], [-5.486, 6.225, -14.021], [-2.524, 5.808, -14.011], [-4.197, 4.641, -13.951], [-3.805, 7.38, -13.921], [-5.003, 8.92, -13.88], [-3.032, 3.064, -13.87], [-1.358, 4.181, -13.889], [1.366, 3.831, -13.889], [3.375, 7.852, -13.804], [1.819, 6.574, -13.846], [0.62, 8.206, -13.794], [-1.811, 1.446, -13.821], [-5.887, 3.469, -13.76], [-2.112, 8.563, -13.748], [-7.042, 5.034, -13.623], [-0.971, 6.987, -13.597], [-3.421, 10.187, -13.611], [-0.596, 9.872, -13.58], [2.003, 8.021, -11.443], [-5.084, 8.147, -11.292], [-2.942, 3.897, -11.292], [-5.434, 3.922, -11.186], [-2.595, 8.133, -11.177], [-2.195, 5.986, -9.986], [-5.842, 6.062, -9.988], [2.12, 6.097, -9.974], [-2.12, 1.926, -9.981], [-2.004, 10.044, -9.742], [-0.03, 5.964, -8.695], [0.024, 2.065, -8.692], [-4.031, 10.138, -8.396], [0.022, 9.935, -8.396], [-4.019, 6.022, -8.374], [-0.001, 4.015, -7.187], [0.006, 0.121, -7.096], [-0.006, 7.908, -7.096], [-4.023, 8.079, -7.031], [-4.009, 3.965, -7.032], [-6.033, 4.027, -5.654], [1.966, 4.022, -5.679], [2.007, 8.03, -5.675], [-1.968, 4.006, -5.68], [-1.997, 8.017, -5.655], [-2.007, 10.037, -4.256], [-6.022, 6.022, -4.256], [2.007, 6.022, -4.256], [-2.007, 2.007, -4.256], [-2.007, 6.022, -4.256], [0.0, 10.037, -2.844], [-4.015, 6.022, -2.844], [-4.015, 10.037, -2.844], [0.0, 2.007, -2.844], [0.0, 6.022, -2.844], [-4.015, 4.015, -1.422], [-4.015, 8.029, -1.422], [0.0, 0.0, -1.422], [0.0, 4.015, -1.422], [0.0, 8.029, -1.422], [-6.022, 4.015, 0.0], [2.007, 4.015, 0.0], [2.007, 8.029, 0.0], [-2.007, 4.015, 0.0], [-2.007, 8.029, 0.0], [-2.007, 10.037, 1.411], [-6.022, 6.022, 1.411], [2.007, 6.022, 1.411], [-2.007, 2.007, 1.411], [-2.007, 6.022, 1.411], [0.0, 10.037, 2.822], [-4.015, 6.022, 2.822], [-4.015, 10.037, 2.822], [0.0, 2.007, 2.822], [0.0, 6.022, 2.822], [-4.015, 4.015, 4.245], [-4.015, 8.029, 4.245], [0.0, 0.0, 4.245], [0.0, 4.015, 4.245], [0.0, 8.029, 4.245], [-6.014, 4.057, 5.676], [1.999, 3.975, 5.678], [2.021, 8.032, 5.651], [-2.007, 4.013, 5.672], [-2.021, 8.028, 5.652], [1.957, 6.011, 7.032], [-1.953, 10.051, 7.031], [-2.147, 6.033, 7.079], [-1.872, 1.994, 7.082], [-6.018, 6.022, 7.182], [-4.011, 10.04, 8.365], [-3.9, 2.029, 8.371], [-0.117, 5.998, 8.362], [-4.066, 6.053, 8.686], [0.057, 1.975, 8.677], [0.002, 8.025, 9.708], [-3.912, 3.906, 9.976], [-3.982, 11.865, 9.993], [-4.044, 8.213, 9.991], [-0.1, 4.12, 9.96], [1.884, 7.43, 11.173], [-1.88, 8.621, 11.181], [1.857, 4.945, 11.247], [-5.872, 3.072, 11.27], [-1.998, 4.015, 11.483], [-0.139, 6.595, 13.612], [0.158, 9.454, 13.632], [-3.007, 7.011, 13.615], [-1.001, 1.012, 13.626], [-1.463, 8.223, 13.774], [1.446, 7.803, 13.76], [-0.539, 3.802, 13.864], [-3.436, 4.226, 13.86], [-1.772, 5.452, 13.82], [-2.186, 2.596, 13.828], [-5.824, 7.347, 13.708], [-6.194, 4.668, 13.734], [1.186, 4.941, 13.825], [-5.159, 3.067, 13.853], [2.697, 6.214, 13.809], [-2.665, 9.841, 13.865], [-3.807, 11.532, 13.992], [-4.212, 8.542, 13.974], [-4.571, 5.896, 13.976], [0.583, 2.114, 13.992], [0.306, 9.43, 15.611], [-0.232, 6.63, 15.626], [-2.942, 6.989, 15.712], [-1.02, 1.036, 15.723], [-0.578, 3.873, 15.808], [-3.45, 4.104, 15.797], [2.543, 6.224, 15.788], [-2.511, 9.818, 15.847], [-5.807, 7.507, 15.768], [-6.214, 4.562, 15.799], [1.402, 7.832, 15.878], [-1.348, 8.222, 15.895], [-1.816, 5.398, 15.899], [-2.163, 2.624, 15.92], [-4.986, 2.958, 15.971], [0.981, 5.049, 15.952], [-4.608, 5.818, 15.898], [-3.829, 11.44, 15.949], [0.635, 2.211, 15.932], [-4.165, 8.631, 15.925], [-0.192, 6.613, 17.905], [-0.608, 3.81, 18.059], [-1.022, 1.027, 17.915], [2.678, 6.202, 17.917], [-2.962, 7.05, 17.882], [-3.444, 4.26, 17.967], [0.281, 9.39, 17.884], [-5.861, 7.423, 17.899], [-6.188, 4.598, 17.989], [-2.596, 9.831, 18.05], [-4.594, 5.914, 18.157], [-4.95, 2.91, 18.126], [-1.324, 8.289, 18.062], [-1.808, 5.397, 18.092], [0.607, 2.129, 18.15], [-3.815, 11.521, 18.157], [-4.223, 8.553, 18.135], [-2.284, 2.661, 18.128], [1.449, 7.751, 18.094], [1.037, 5.07, 18.153], [-1.788, 5.521, 20.078], [-2.208, 2.514, 20.068], [1.446, 7.87, 20.127], [0.973, 4.938, 20.182], [-4.642, 5.754, 20.161], [-4.995, 3.071, 20.078], [-1.404, 8.143, 20.077], [0.601, 2.302, 20.096], [-3.806, 11.308, 20.099], [-4.182, 8.686, 20.166], [-6.34, 4.636, 20.139], [-2.472, 9.798, 20.308], [-3.144, 7.024, 19.915], [-3.292, 4.22, 20.035], [-0.868, 0.941, 20.007], [2.506, 6.173, 19.943], [-5.724, 7.432, 19.944], [0.112, 9.418, 19.925], [-0.056, 6.611, 19.93], [-0.734, 3.844, 20.285], [-3.401, 4.195, 22.153], [0.222, 9.435, 22.118], [-0.211, 6.637, 22.124], [-0.54, 3.771, 22.32], [-6.178, 4.593, 22.219], [-2.667, 9.852, 22.331], [-2.976, 7.001, 22.115], [-0.992, 0.994, 22.147], [2.629, 6.218, 22.107], [-5.84, 7.423, 22.083], [-3.786, 11.49, 22.054], [-4.226, 8.528, 22.32], [-4.599, 5.881, 22.309], [-5.049, 2.927, 22.043], [1.397, 7.771, 22.322], [1.011, 5.082, 22.321], [0.643, 2.131, 22.073], [-1.438, 8.33, 22.094], [-1.746, 5.318, 22.046], [-2.15, 2.669, 22.015]]}}], "notes_on_the_results": {"notes": ["in cell 2 the two interfaces together are rich in the semiconductor's anions, as the search could choose among a face's endings and add atoms; a real contact with fewer to draw on could have another barrier", "the relaxation of cell 1 stopped before it had settled, so those values aren't a fully relaxed interface's", "at this strain the contact's ideal crystal is unstable, and distorts in the cell as it does in the bulk; the interface energy is rough, since a thin film needn't distort just as that bulk does, and each 0.03 eV an atom between them is worth about 0.4 J/m², or 35% of the interface energy", "the search could add or remove atoms at the chemical potentials given, as if from a reservoir, and the interface energy includes what that gained; had the two crystals been their only source, with pure elements left over or the alloy's proportions shifted, the same cells would give 1.31 J/m², or less if those elements reacted in turn", "along (001) this ordered alloy is a stack of pure planes, and the search tried only three of each face's four endings, so which parent compound's layer meets the contact, and a surplus of up to a plane, may come from that limit or from only a slight preference"]}, "run_times": ["structure search with the learned potential PET-MAD, 4 runs (117 to 225 atoms): 891 to 1,707 s each on 16 vCPUs (AMD EPYC).", "r²SCAN relaxation in our DFT code, 2 runs (168 to 225 atoms): 1,181 to 2,612 s each on 16 vCPUs (Intel Xeon).", "r²SCAN single point in our DFT code (168 atoms): 1,032 s on 16 vCPUs (AMD EPYC).", "r²SCAN single point in our DFT code (225 atoms): 540 s on 60 vCPUs (Intel Xeon).", "r²SCAN single points of the bulk references in our DFT code (2 atoms): 15 s on 16 vCPUs (Intel Xeon).", "relaxation of the strained bulk contact with the learned potential PET-MAD, 2 runs (2 atoms): 16 to 17 s each on 4 vCPUs (AMD EPYC).", "relaxations of a shaken bulk supercell with the learned potential PET-MAD, 2 runs (64 to 80 atoms): 52 to 63 s each on 16 vCPUs (AMD EPYC, Intel Xeon).", "r²SCAN relaxation of a bulk supercell of the contact in our DFT code, 2 runs (64 to 80 atoms): 151 to 198 s each on 16 vCPUs (AMD EPYC, Intel Xeon).", "r²SCAN single point of a bulk supercell of the contact in our DFT code, 4 runs (64 to 80 atoms): 12 to 87 s each on 16 vCPUs (AMD EPYC, Intel Xeon)."]}